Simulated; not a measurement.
{"material": "PbHfO₃/LaYO₃ on LaIn₀.₇₅Y₀.₂₅O₃(001)", "family": "junctions of perovskite oxides", "design": {"substrate": "LaIn0.75Y0.25O3", "face": "001", "first": "PbHfO3", "second": "LaYO3"}, "junction": "PbHfO₃/LaYO₃ on LaIn₀.₇₅Y₀.₂₅O₃(001)", "structure": "perovskite", "substrate": "LaIn₀.₇₅Y₀.₂₅O₃", "face": "(001)", "method": {"program": "dft", "version": "0.2.0 for most permittivities and relaxations of superlattices", "settings": "PAW at 520 eV. Each layer is relaxed in r²SCAN as a strained bulk crystal. Its band edges are those of a dielectric-dependent hybrid, which is PBE0 with its share of exact exchange set once to the inverse of the layer's electronic permittivity in r²SCAN. r²SCAN adds the shifts from a finer k-mesh and from spin–orbit coupling. The potentials at the atoms of an r²SCAN superlattice line up the two layers, whose middles are held while the interfaces relax, and the barriers are the mean of its two interfaces'."}, "check_against_measurements": {"summary": "The barrier for holes was compared with five measured junctions (Schafranek et al., 2011; Treske et al., 2015; Baniecki et al., 2017; Kim et al., 2019; Hoffmann et al., 2026), which are too few for a verdict. Two of the five are photoemission values that their authors think 0.3 and 0.4 eV too small, and two more junctions were left out since laboratories disagree. Its mean error was 0.58 eV in a value, more than the measured values' mean size of 0.34 eV, and 0.43 eV in a change between two junctions, which beats predicting no change (0.73 eV) only through one of the five. Two barriers calculated as 1.1 eV were measured as 0.16 and 0.30 eV, and one calculated as −0.54 eV as 0.15 eV. HSE06, which hadn't been chosen beforehand, did better on the same five, with 0.37 eV in a value and 0.16 eV in a change. The barrier for electrons did worse than predicting no change, with a mean error of 1.2 eV on six junctions, whose values were derived from valence offsets and gaps, or from tunnelling fits that their authors call underestimates (Kim et al., 2017 and 2019; Cho et al., 2021). Alloys and the gaps are unchecked.", "properties": {"barrier for holes": {"bar": "missed, with too few cases, an error in a change of 0.43 eV, against a bar of 0.35 and 0.73 for predicting no change, and an error in a value of 0.58 eV, against a bar of 0.17", "least_change_taken_as_resolved": "0.75 eV"}}, "failed": {"barrier for electrons": "an error in a change of 0.83 eV, against a bar of 0.13 and 0.27 for predicting no change"}}, "warnings": "An alloy is one small ordered cell, the interfaces are undoped, and the atoms don't vibrate. Whether a layer could be grown, or would relax its strain, separate or take another structure, is untested. Each bulk layer keeps a centre of inversion, so a ferroelectric is calculated unpolarised. The superlattice's free planes can polarise. In five junctions with a titanate, barring their moves in the plane changed the r²SCAN line-up by up to 0.05 eV. Relaxed in the DFT code's r²SCAN, eleven alloys' lattice constants lay from 0.1% below to 0.8% above the interpolated ones, so an alloy's strains can be out by that much. Two B cations in equal amounts are in rock-salt order, whose gap may be far from a random alloy's. The layers share an AO plane at one interface and a BO₂ plane at the other, and the barriers are the mean of the two. Those planes leave no charge even where the cations' valences differ, so any electron gas is left out.", "definitions": "The barrier for electrons is the second layer's conduction edge less the first's, and that for holes is the first's valence edge less the second's. Of the four methods, the last is the result, and the only one that the check against measurements speaks of. The substrate only sets the lattice in the plane. Strain is positive under tension, against a lattice that in an alloy is interpolated linearly between calculated ones.", "barriers_from_the_first_layer_into_the_second_eV": {"r²SCAN": {"electrons": 2.15, "holes": 0.155}, "HSE06": {"electrons": 2.568, "holes": 0.455}, "dielectric-dependent hybrid": {"electrons": 2.718, "holes": 0.739}, "that hybrid with spin–orbit coupling": {"electrons": 3.067, "holes": 0.723}}, "calculated_alignment": "straddling (type I)", "layers": [{"material": "PbHfO₃", "is_an_ordered_model_of_an_alloy": false, "strains_along_the_cell_vectors_in_the_plane_percent": [1.12, 1.12], "principal_strains_in_the_plane_percent": [1.12, 1.12], "strain_along_the_growth_percent": -1.05, "mean_bonds_A": {"Hf–O": 2.096}, "mean_B_O_B_angles_degrees": {"in the plane": 161.2, "across the plane": 157.5}, "electronic_permittivity_r2scan": 5.75, "share_of_exact_exchange": 0.174, "orbitals_of_the_edges_r2scan": {"valence": {"O 2p": 0.771, "Pb 6s": 0.217, "Pb 6p": 0.007}, "conduction": {"O 2s": 0.144, "O 2p": 0.04, "Hf 5s": 0.01, "Hf 5d": 0.045, "Pb 6p": 0.758}}, "gap_eV": {"r²SCAN": 2.706, "HSE06": 3.272, "dielectric-dependent hybrid": 3.429, "that hybrid with spin–orbit coupling": 3.096}, "structure_before_relaxing_A": {"symbols": ["O", "O", "O", "O", "O", "O", "O", "O", "O", "O", "O", "O", "Hf", "Hf", "Hf", "Hf", "Pb", "Pb", "Pb", "Pb"], "cell": [[5.879, 0.0, 0.0], [0.0, 5.879, 0.0], [0.0, 0.0, 8.167336]], "positions": [[1.322775, 1.616725, -0.204189], [4.262275, 1.322775, 0.204189], [1.616725, 4.556225, -0.204189], [4.556225, 4.262275, 0.204189], [0.293942, 0.0, 2.041834], [2.645558, 2.9395, 2.041834], [1.322775, 1.616725, 4.287857], [4.262275, 1.322775, 3.879479], [1.616725, 4.556225, 4.287857], [4.556225, 4.262275, 3.879479], [-0.293942, 0.0, 6.125502], [3.233442, 2.9395, 6.125502], [0.0, 0.0, 0.0], [2.9395, 2.9395, 0.0], [0.0, 0.0, 4.083668], [2.9395, 2.9395, 4.083668], [2.9395, 0.0, 2.041834], [0.0, 2.9395, 2.041834], [2.9395, 0.0, 6.125502], [0.0, 2.9395, 6.125502]]}, "structure_after_relaxing_A": {"symbols": ["O", "O", "O", "O", "O", "O", "O", "O", "O", "O", "O", "O", "Hf", "Hf", "Hf", "Hf", "Pb", "Pb", "Pb", "Pb"], "cell": [[5.879, 0.0, 0.0], [0.0, 5.879, 0.0], [0.0, 0.0, 8.135453]], "positions": [[1.396001, 1.542505, 7.80829], [4.335501, 1.396995, 0.327163], [1.543499, 4.482005, 7.80829], [4.482999, 4.336495, 0.327163], [0.404099, 0.00582, 2.033863], [2.535401, 2.94532, 2.033863], [1.396001, 1.542505, 4.39489], [4.335501, 1.396995, 3.740563], [1.543499, 4.482005, 4.39489], [4.482999, 4.336495, 3.740563], [5.474901, -0.00582, 6.10159], [3.343599, 2.93368, 6.10159], [-0.0, 0.0, -0.0], [2.9395, 2.9395, -0.0], [0.0, 0.0, 4.067727], [2.9395, 2.9395, 4.067727], [3.032822, -0.003713, 2.033863], [-0.093322, 2.935787, 2.033863], [2.846178, 0.003713, 6.10159], [0.093322, 2.943213, 6.10159]]}}, {"material": "LaYO₃", "is_an_ordered_model_of_an_alloy": false, "strains_along_the_cell_vectors_in_the_plane_percent": [-2.02, -2.02], "principal_strains_in_the_plane_percent": [-2.02, -2.02], "strain_along_the_growth_percent": 2.5, "mean_bonds_A": {"Y–O": 2.251}, "mean_B_O_B_angles_degrees": {"in the plane": 139.4, "across the plane": 139.0}, "electronic_permittivity_r2scan": 4.25, "share_of_exact_exchange": 0.235, "orbitals_of_the_edges_r2scan": {"valence": {"O 2p": 0.928, "Y 4p": 0.008, "La 5p": 0.026, "La 5d": 0.019, "La 4f": 0.008}, "conduction": {"O 2p": 0.02, "Y 4d": 0.373, "La 5d": 0.116, "La 4f": 0.49}}, "gap_eV": {"r²SCAN": 5.011, "HSE06": 6.295, "dielectric-dependent hybrid": 6.886, "that hybrid with spin–orbit coupling": 6.886}, "structure_before_relaxing_A": {"symbols": ["O", "O", "O", "O", "O", "O", "O", "O", "O", "O", "O", "O", "Y", "Y", "Y", "Y", "La", "La", "La", "La"], "cell": [[5.879, 0.0, 0.0], [0.0, 5.879, 0.0], [0.0, 0.0, 8.590367]], "positions": [[1.322775, 1.616725, -0.214741], [4.262275, 1.322775, 0.214741], [1.616725, 4.556225, -0.214741], [4.556225, 4.262275, 0.214741], [0.293975, 0.0, 2.147592], [2.645525, 2.9395, 2.147592], [1.322775, 1.616725, 4.509924], [4.262275, 1.322775, 4.080442], [1.616725, 4.556225, 4.509924], [4.556225, 4.262275, 4.080442], [-0.293975, 0.0, 6.442775], [3.233475, 2.9395, 6.442775], [0.0, 0.0, 0.0], [2.9395, 2.9395, 0.0], [0.0, 0.0, 4.295183], [2.9395, 2.9395, 4.295183], [2.9395, 0.0, 2.147592], [0.0, 2.9395, 2.147592], [2.9395, 0.0, 6.442775], [0.0, 2.9395, 6.442775]]}, "structure_after_relaxing_A": {"symbols": ["O", "O", "O", "O", "O", "O", "O", "O", "O", "O", "O", "O", "Y", "Y", "Y", "Y", "La", "La", "La", "La"], "cell": [[5.879, 0.0, 0.0], [0.0, 5.879, 0.0], [0.0, 0.0, 8.698062]], "positions": [[1.157894, 1.783441, 8.070029], [4.097394, 1.156059, 0.628033], [1.781606, 4.722941, 8.070029], [4.721106, 4.095559, 0.628033], [0.747258, 0.318798, 2.174516], [2.192242, 3.258298, 2.174516], [1.157894, 1.783441, 4.977064], [4.097394, 1.156059, 3.720998], [1.781606, 4.722941, 4.977064], [4.721106, 4.095559, 3.720998], [5.131742, -0.318798, 6.523547], [3.686758, 2.620702, 6.523547], [-0.0, -0.0, -0.0], [2.9395, 2.9395, -0.0], [0.0, -0.0, 4.349031], [2.9395, 2.9395, 4.349031], [3.044116, -0.268329, 2.174516], [-0.104616, 2.671171, 2.174516], [2.834884, 0.268329, 6.523547], [0.104616, 3.207829, 6.523547]]}}], "superlattice": {"thicknesses_A": {"LaYO₃": 23.9, "PbHfO₃": 26.4}, "atoms_held": [1, 3, 6, 8, 11, 14, 17, 20, 23, 26, 29, 31, 34, 36, 39, 42, 45, 48, 51, 53, 56, 59, 63, 66, 70, 73, 76, 79, 82, 85, 89, 92, 95, 98, 102, 105, 108, 111, 115, 118], "structure_before_relaxing_A": {"symbols": ["O", "O", "O", "O", "O", "O", "O", "O", "O", "O", "O", "O", "O", "O", "O", "O", "O", "O", "O", "O", "O", "O", "O", "O", "O", "O", "O", "O", "O", "O", "O", "O", "O", "Y", "Y", "Y", "Y", "Y", "Y", "Y", "Y", "Y", "Y", "Y", "La", "La", "La", "La", "La", "La", "La", "La", "La", "La", "La", "O", "O", "O", "O", "O", "O", "O", "O", "O", "O", "O", "O", "O", "O", "O", "O", "O", "O", "O", "O", "O", "O", "O", "O", "O", "O", "O", "O", "O", "O", "O", "O", "O", "O", "O", "O", "O", "O", "O", "Hf", "Hf", "Hf", "Hf", "Hf", "Hf", "Hf", "Hf", "Hf", "Hf", "Hf", "Hf", "Hf", "Pb", "Pb", "Pb", "Pb", "Pb", "Pb", "Pb", "Pb", "Pb", "Pb", "Pb", "Pb", "Pb"], "cell": [[5.879, 0.0, 0.0], [0.0, 5.879, 0.0], [0.0, 0.0, 50.359893]], "positions": [[1.157894, 1.783441, 49.73186], [1.157894, 1.783441, 8.070029], [1.157894, 1.783441, 16.768091], [4.097394, 1.156059, 9.326095], [4.097394, 1.156059, 18.024157], [1.781606, 4.722941, 49.73186], [1.781606, 4.722941, 8.070029], [1.781606, 4.722941, 16.768091], [4.721106, 4.095559, 9.326095], [4.721106, 4.095559, 18.024157], [0.747258, 0.318798, 2.174516], [0.747258, 0.318798, 10.872578], [0.747258, 0.318798, 19.57064], [2.192242, 3.258298, 2.174516], [2.192242, 3.258298, 10.872578], [2.192242, 3.258298, 19.57064], [1.157894, 1.783441, 4.977064], [1.157894, 1.783441, 13.675126], [1.157894, 1.783441, 22.373188], [4.097394, 1.156059, 3.720998], [4.097394, 1.156059, 12.41906], [4.097394, 1.156059, 21.117122], [1.781606, 4.722941, 4.977064], [1.781606, 4.722941, 13.675126], [1.781606, 4.722941, 22.373188], [4.721106, 4.095559, 3.720998], [4.721106, 4.095559, 12.41906], [4.721106, 4.095559, 21.117122], [5.131742, 5.560202, 6.523547], [5.131742, 5.560202, 15.221609], [3.686758, 2.620702, 6.523547], [3.686758, 2.620702, 15.221609], [3.686758, 2.620702, 23.919671], [-0.0, -0.0, -0.0], [-0.0, -0.0, 8.698062], [-0.0, -0.0, 17.396124], [2.9395, 2.9395, 8.698062], [2.9395, 2.9395, 17.396124], [-0.0, -0.0, 4.349031], [-0.0, -0.0, 13.047093], [-0.0, -0.0, 21.745155], [2.9395, 2.9395, 4.349031], [2.9395, 2.9395, 13.047093], [2.9395, 2.9395, 21.745155], [3.044116, 5.610671, 2.174516], [3.044116, 5.610671, 10.872578], [3.044116, 5.610671, 19.57064], [5.774384, 2.671171, 2.174516], [5.774384, 2.671171, 10.872578], [5.774384, 2.671171, 19.57064], [2.834884, 0.268329, 6.523547], [2.834884, 0.268329, 15.221609], [0.104616, 3.207829, 6.523547], [0.104616, 3.207829, 15.221609], [0.104616, 3.207829, 23.919671], [1.396001, 1.542505, 25.626371], [1.396001, 1.542505, 33.761824], [1.396001, 1.542505, 41.897277], [4.335501, 1.396995, 26.280697], [4.335501, 1.396995, 34.41615], [4.335501, 1.396995, 42.551603], [4.335501, 1.396995, 0.327163], [1.543499, 4.482005, 25.626371], [1.543499, 4.482005, 33.761824], [1.543499, 4.482005, 41.897277], [4.482999, 4.336495, 26.280697], [4.482999, 4.336495, 34.41615], [4.482999, 4.336495, 42.551603], [4.482999, 4.336495, 0.327163], [0.404099, 0.00582, 27.987397], [0.404099, 0.00582, 36.12285], [0.404099, 0.00582, 44.258303], [2.535401, 2.94532, 27.987397], [2.535401, 2.94532, 36.12285], [2.535401, 2.94532, 44.258303], [1.396001, 1.542505, 30.348424], [1.396001, 1.542505, 38.483877], [1.396001, 1.542505, 46.61933], [4.335501, 1.396995, 29.694097], [4.335501, 1.396995, 37.82955], [4.335501, 1.396995, 45.965003], [1.543499, 4.482005, 30.348424], [1.543499, 4.482005, 38.483877], [1.543499, 4.482005, 46.61933], [4.482999, 4.336495, 29.694097], [4.482999, 4.336495, 37.82955], [4.482999, 4.336495, 45.965003], [5.474901, 5.87318, 23.919671], [5.474901, 5.87318, 32.055124], [5.474901, 5.87318, 40.190577], [5.474901, 5.87318, 48.32603], [3.343599, 2.93368, 32.055124], [3.343599, 2.93368, 40.190577], [3.343599, 2.93368, 48.32603], [-0.0, -0.0, 25.953534], [-0.0, -0.0, 34.088987], [-0.0, -0.0, 42.22444], [2.9395, 2.9395, 25.953534], [2.9395, 2.9395, 34.088987], [2.9395, 2.9395, 42.22444], [2.9395, 2.9395, -0.0], [-0.0, -0.0, 30.021261], [-0.0, -0.0, 38.156714], [-0.0, -0.0, 46.292167], [2.9395, 2.9395, 30.021261], [2.9395, 2.9395, 38.156714], [2.9395, 2.9395, 46.292167], [3.032822, 5.875287, 27.987397], [3.032822, 5.875287, 36.12285], [3.032822, 5.875287, 44.258303], [5.785678, 2.935787, 27.987397], [5.785678, 2.935787, 36.12285], [5.785678, 2.935787, 44.258303], [2.846178, 0.003713, 23.919671], [2.846178, 0.003713, 32.055124], [2.846178, 0.003713, 40.190577], [2.846178, 0.003713, 48.32603], [0.093322, 2.943213, 32.055124], [0.093322, 2.943213, 40.190577], [0.093322, 2.943213, 48.32603]]}, "structure_after_relaxing_A": {"symbols": ["O", "O", "O", "O", "O", "O", "O", "O", "O", "O", "O", "O", "O", "O", "O", "O", "O", "O", "O", "O", "O", "O", "O", "O", "O", "O", "O", "O", "O", "O", "O", "O", "O", "Y", "Y", "Y", "Y", "Y", "Y", "Y", "Y", "Y", "Y", "Y", "La", "La", "La", "La", "La", "La", "La", "La", "La", "La", "La", "O", "O", "O", "O", "O", "O", "O", "O", "O", "O", "O", "O", "O", "O", "O", "O", "O", "O", "O", "O", "O", "O", "O", "O", "O", "O", "O", "O", "O", "O", "O", "O", "O", "O", "O", "O", "O", "O", "O", "Hf", "Hf", "Hf", "Hf", "Hf", "Hf", "Hf", "Hf", "Hf", "Hf", "Hf", "Hf", "Hf", "Pb", "Pb", "Pb", "Pb", "Pb", "Pb", "Pb", "Pb", "Pb", "Pb", "Pb", "Pb", "Pb"], "cell": [[5.879, 0.0, 0.0], [0.0, 5.879, 0.0], [0.0, 0.0, 50.359893]], "positions": [[1.133636, 1.937758, 50.245221], [1.157894, 1.783441, 8.070029], [1.165523, 1.769324, 16.743915], [4.097394, 1.156059, 9.326095], [4.093311, 1.158937, 18.024066], [1.952654, 4.794903, 50.256524], [1.781606, 4.722941, 8.070029], [1.770042, 4.715386, 16.766378], [4.721106, 4.095559, 9.326095], [4.693233, 4.114767, 18.061834], [0.689309, 0.27876, 2.24443], [0.747258, 0.318798, 10.872578], [0.736187, 0.319769, 19.566107], [2.277844, 3.183856, 2.162467], [2.192242, 3.258298, 10.872578], [2.17268, 3.242731, 19.56404], [1.164757, 1.783996, 4.983489], [1.157894, 1.783441, 13.675126], [0.879532, 1.999946, 22.173881], [4.101965, 1.164772, 3.715524], [4.097394, 1.156059, 12.41906], [4.076234, 1.177375, 21.073514], [1.788303, 4.726472, 4.959399], [1.781606, 4.722941, 13.675126], [1.742945, 4.720233, 22.25387], [4.731399, 4.087358, 3.736939], [4.721106, 4.095559, 12.41906], [4.631549, 4.136047, 21.186511], [5.120885, 5.554639, 6.540681], [5.131742, 5.560202, 15.221609], [3.693558, 2.614429, 6.529391], [3.686758, 2.620702, 15.221609], [3.501903, 3.136026, 23.951447], [0.030688, -0.056434, 0.102107], [0.0, 0.0, 8.698062], [-0.007312, 0.006363, 17.399257], [2.9395, 2.9395, 8.698062], [2.931556, 2.931292, 17.396955], [-0.025347, -0.000605, 4.382154], [0.0, 0.0, 13.047093], [-0.006618, 0.030399, 21.702163], [2.962612, 2.938806, 4.372133], [2.9395, 2.9395, 13.047093], [2.859794, 2.870552, 21.714623], [3.001263, 5.626695, 2.169753], [3.044116, 5.610671, 10.872578], [3.034752, 5.582781, 19.562589], [5.783415, 2.661024, 2.170866], [5.774384, 2.671171, 10.872578], [5.741034, 2.68787, 19.628861], [2.824734, 0.267854, 6.528313], [2.834884, 0.268329, 15.221609], [0.109129, 3.205283, 6.527126], [0.104616, 3.207829, 15.221609], [0.040672, 3.213503, 23.888118], [1.305354, 1.688574, 25.585218], [1.396001, 1.542505, 33.761824], [1.472753, 1.499293, 41.89953], [4.358373, 1.451141, 26.21921], [4.335501, 1.396995, 34.41615], [4.485938, 1.572384, 42.500003], [4.118737, 1.337499, 0.631032], [1.554447, 4.517741, 25.584309], [1.543499, 4.482005, 33.761824], [1.471769, 4.438928, 41.902167], [4.503529, 4.362168, 26.307971], [4.482999, 4.336495, 34.41615], [4.335765, 4.511543, 42.498393], [4.560926, 4.148053, 0.671699], [0.413529, -0.138476, 27.977992], [0.404099, 0.00582, 36.12285], [0.338145, 0.183122, 44.254655], [2.578844, 3.142557, 27.9767], [2.535401, 2.94532, 36.12285], [2.624943, 3.121519, 44.272704], [1.441848, 1.526243, 30.308672], [1.396001, 1.542505, 38.483877], [1.405791, 1.589221, 46.540277], [4.391749, 1.457641, 29.75484], [4.335501, 1.396995, 37.82955], [4.455233, 1.564702, 46.007579], [1.522553, 4.464531, 30.344094], [1.543499, 4.482005, 38.483877], [1.556035, 4.529208, 46.552974], [4.445062, 4.403406, 29.680846], [4.482999, 4.336495, 37.82955], [4.366857, 4.497047, 46.063213], [5.445819, 5.65141, 23.962949], [5.500709, 5.760559, 32.047561], [5.474901, 5.87318, 40.190577], [5.54378, 6.150393, 48.297065], [3.339724, 3.086531, 32.048683], [3.343599, 2.93368, 40.190577], [3.2461, 3.094051, 48.407802], [0.003069, 0.106175, 25.940955], [0.0, 0.0, 34.088987], [-0.013034, -0.019572, 42.205462], [2.953724, 2.907761, 25.933108], [2.9395, 2.9395, 34.088987], [2.952469, 2.921491, 42.212402], [2.893786, 2.928915, 0.131778], [0.007733, 0.065129, 30.020926], [0.0, 0.0, 38.156714], [0.01112, -0.048522, 46.291159], [2.954567, 2.893693, 30.023057], [2.9395, 2.9395, 38.156714], [2.944452, 2.895409, 46.317145], [3.016385, 5.639925, 27.996603], [3.032822, 5.875287, 36.12285], [2.99874, 5.591143, 44.282249], [5.815292, 3.161729, 27.990807], [5.785678, 2.935787, 36.12285], [5.809684, 2.650813, 44.274798], [2.905198, -0.170748, 23.892966], [2.866579, -0.139378, 32.040154], [2.846178, 0.003713, 40.190577], [2.92372, -0.264574, 48.292167], [0.098275, 3.060766, 32.051243], [0.093322, 2.943213, 40.190577], [0.037906, 2.639275, 48.290464]]}}, "run_times": ["r²SCAN relaxation of a strained layer in the DFT code, 4 runs (20 atoms): 54 to 97 s each on 16 vCPUs (Intel Xeon).", "r²SCAN bands and permittivity of a strained layer in the DFT code, 2 runs (20 atoms): 142 to 293 s each on 16 vCPUs (Intel Xeon).", "r²SCAN, HSE06, dielectric-dependent hybrid and spin–orbit levels of a strained layer in the DFT code, 2 runs (20 atoms): 145 to 251 s each on 16 vCPUs (AMD EPYC, Intel Xeon).", "r²SCAN relaxation of the superlattice (120 atoms): 338 s on 16 vCPUs (AMD EPYC)."]}